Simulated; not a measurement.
{"series": "Ga in place of In at the dislocations of InP", "what_changes": "the dislocation", "about": "These values are gathered from the members' own records, and the series may have further members that aren't given here. A pair of members is compared in the methods that have both. The methods disagree on it if two put it in opposite orders, each by more than any stated margin, and it's otherwise too close to tell if one is within that margin. Signs are counted likewise. A percentage is null where the mean size is within the margin. Agreement between methods doesn't show that they're right.", "quantities": [{"quantity": "the binding energy at the best place found, with the Fermi level at mid-gap unless a note says otherwise, in eV (positive for attraction)", "methods_and_checks": ["Plane-wave PAW DFT, on periodic arrays of dislocations 1 to 4 nm apart. r²SCAN relaxed the structures, and the other methods are single points. This kind of calculation missed its small check against measurements. In Si, r²SCAN binds neutral O 44% and neutral B 90% more strongly than measured, and neutral Au 53% more weakly, though measurements average over sites. A weaker check of sites, mostly against images of nitride alloys, passed with 9 of 10: in eight cases in GaN, AlN and diamond (four from one experiment) r²SCAN puts the solute on the observed side of the core, as its size alone would, and in GaN it picks the dislocation that gathers more Al, but not the one that gathers more Mg. Binding energies in other hosts, and the charge levels, are unchecked."], "members": [{"member": "30° Shockley partial (In core)", "note": "Its Fermi level is 65% of the way up the gap.", "r²SCAN": 0.14, "HSE06": 0.14, "dielectric-dependent r²SCAN hybrid": 0.15}, {"member": "30° Shockley partial (P core)", "r²SCAN": 0.15, "HSE06": 0.14, "dielectric-dependent r²SCAN hybrid": 0.15}, {"member": "90° Shockley partial (In core; double period)", "note": "Its Fermi level is 64% of the way up the gap.", "r²SCAN": 0.17, "HSE06": 0.17, "dielectric-dependent r²SCAN hybrid": 0.17}, {"member": "90° Shockley partial (P core; double period)", "r²SCAN": 0.19, "HSE06": 0.19, "dielectric-dependent r²SCAN hybrid": 0.19}, {"member": "perfect 60° dislocation (In core)", "r²SCAN": 0.28, "HSE06": 0.29, "dielectric-dependent r²SCAN hybrid": 0.29}, {"member": "perfect 60° dislocation (P core)", "note": "Its Fermi level is 63% of the way up the gap."}, {"member": "Lomer edge dislocation (In core)", "note": "Its record lists doubts.", "r²SCAN": 0.45, "HSE06": 0.44, "dielectric-dependent r²SCAN hybrid": 0.46}, {"member": "Lomer edge dislocation (P core)", "note": "Its record lists doubts.", "r²SCAN": 0.48, "HSE06": 0.48, "dielectric-dependent r²SCAN hybrid": 0.49}, {"member": "perfect screw dislocation (glide set)", "r²SCAN": 0.03, "HSE06": 0.03, "dielectric-dependent r²SCAN hybrid": 0.03}]}]}